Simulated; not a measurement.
{"fragment": "O", "formula": "O", "covered_by": "CO*, 8 in the cell, or 7.8 a nm²", "face": "Ir(111)", "about": "Part of a network of reactions for the thermal atomic layer deposition of Ir on itself. The slab was cut from the crystal at rev-vdW-DF2's lattice (a = 3.859 Å), and is 11.1 Å thick, with its lowest 67% of atoms held. In rev-vdW-DF2's tests of this slab with Cl, CO and an adatom, a finer k-mesh than the energies' moved an energy of adsorption by up to 0.02 eV (1.0%), a wider cell (where the site was the same) by 0.05 eV (2.3%), and more held layers by 0.06 eV (2.9%), where the percentages are of those energies' mean size.", "method": "Plane-wave PAW DFT in our DFT code. rev-vdW-DF2 made the structures and vibrations, from starts that learned potentials proposed, and r²SCAN+rVV10, optB88-vdW and RPBE are single points on those structures. optB88-vdW is close kin to rev-vdW-DF2, so their agreement shows little. RPBE has no dispersion, so it binds large fragments too weakly, to the slab and to each other. A star marks what is adsorbed. Energies are electronic, with no zero-point energy unless they say so. PET-MAD ran with D3 dispersion. The slab is Ir96, with its lowest 64 atoms held, in a cell of 1.03 nm² by 27.5 Å, with a dipole correction. Its k-mesh is 2×2 shifted for structures and 3×3 shifted for energies, which are extrapolated from a Gaussian smearing of 0.2 eV. Each energy had a search for lower electronic states. rev-vdW-DF2's also tested for a magnet, and the other methods have spin only where it found one. In a bond or a structure the slab's atoms are marked (s) and the layer's (l), and z is from the slab's highest atom under the layer alone. Atoms count as bonded within 1.22 times the sum of their covalent radii plus 0.1 Å, and hollows of different stacking aren't told apart. Wavenumbers are with the slab held still, so by the reduced mass the stretch of a bond to one of its atoms is too low, by up to about half where that atom is much the lighter. The layer is held still too, so the stretch of a heavy atom's bond to one of its light atoms can be several times too low. The layer's copies are spectators, and whatever the equation names is added to them. Every structure has that same count, which stay whole on the slab but are arranged anew, and its energy is taken against the layer alone, as its own search arranged it, which needn't be the lowest way. What is added can squeeze the spectators into the rest of a small cell, which can cost more than on a wide face at this coverage. Only a metal atom that is added, bare or in a complex, may bond to spectators, and not if one of its ligands is their like. Any other bond to one counts as another species, and so as another step. Whether such a layer would form, or last at a process's temperature, isn't tested here.", "the_layer_alone_in_rev-vdW-DF2": {"copies_by_their_bonds": {"C to 1 Ir": 8}}, "known_errors": ["Against 9 binding energies of H, O and small molecules on Ru, Rh and Ir, derived from measurements, the mean absolute error was 0.33 eV (29% of the mean size) in rev-vdW-DF2, 0.49 (43%) in r²SCAN+rVV10, 0.33 (29%) in optB88-vdW and 0.29 (25%) in RPBE. In rev-vdW-DF2, all of them were too strong. RPBE's error is mostly that of NH₃ and two alkanes, which it binds too weakly or not at all. In rev-vdW-DF2, 7 differences between them of over 0.2 eV (0.61 on average) were 25% off, and 100% had the right sign. So rev-vdW-DF2 missed our pass mark (0.2 eV and 25%, with differences under 50% off and 85% right in sign). Trends between faces are barely tested. No measured case had a halogen, a precursor or a large ligand, or was on Mo or a compound.", "That check is of clean faces. Among spectators only two values were checked, water's binding among O on Ru and CO's barrier to burning among O on Rh (with 0.44 of a layer, against the measured 0.5), and the mean absolute error was 0.18 eV (20% of the mean size) in rev-vdW-DF2, 0.33 (37%) in r²SCAN+rVV10, 0.18 (21%) in optB88-vdW and 0.27 (30%) in RPBE. These are too few for a pass.", "A lower arrangement may exist. A fragment that is no step's reactant has seldom had such a start.", "Of 161 random states and tops on covered faces, a search twice as long from another seed found one lower by over 0.1 eV for 29 (18%), by 1.12 eV at most, and only a higher one for 25. It found one for 1 of the 2 that had none.", "In 14 random cases with no spin in the narrower cells, VASP's r²SCAN+rVV10 gave the saddles' heights over their two ends within 0.008 eV of this program's on average (1.0% of their mean size), and 0.04 eV at worst."], "search": "The learned potential PET-MAD relaxed 72 starts, and then 32 changes to the lowest. Some were set aside, as it bonded to a spectator (9 starts). Another learned potential relaxed the lowest again. DFT relaxed 3 of the proposed structures.", "reaction": "H2O(g) → O* + H2(g)", "its_energy_eV": {"covered": {"rev-vdW-DF2": 0.69, "r²SCAN+rVV10": 0.67, "optB88-vdW": 0.65, "RPBE": 1.25, "range": "0.60 eV, 74% of their mean size (0.04 eV without RPBE)", "signs": "agree"}, "clean": {"rev-vdW-DF2": 0.44, "r²SCAN+rVV10": 0.42, "optB88-vdW": 0.4, "RPBE": 0.85}}, "rise_from_the_clean_face_eV": {"rev-vdW-DF2": 0.25, "r²SCAN+rVV10": 0.24, "optB88-vdW": 0.26, "RPBE": 0.4, "range": "0.16 eV, 56% of their mean size (0.02 eV without RPBE)", "signs": "agree"}, "in_rev-vdW-DF2": {"bonded": "O to 3 Ir", "bonded_on_the_clean_face": "O to 3 Ir", "bonds_to_the_slab_Å": {"O1–Ir(s)": [2.06, 2.06, 2.09]}, "bader_charge_e": -0.77, "work_function_eV": {"the_layer_alone": 6.23, "with_it": 6.25}, "wavenumbers_cm-1": "332 346 498", "to_the_nearest_spectators_Å": ["O1–C(l) 2.99", "O1–C(l) 2.99", "O1–C(l) 3.23"], "structure_Å": "O1 0.00 0.00 1.13; Ir(s) 1.35 0.77 -0.22; Ir(s) 0.01 -1.55 -0.22; Ir(s) -1.37 0.79 -0.23; C(l) -0.09 2.91 1.79; C(l) -2.57 -1.38 1.79; C(l) 2.73 -1.58 1.84"}, "run_times": ["a search for a fragment's layers with the learned potential PET-MAD (136 atoms): 3,047 s on 16 vCPUs (AMD EPYC).", "anneals by molecular dynamics, and relaxations with a learned potential, and not DFT (112 atoms): 83 s on one shared H100.", "relaxations with a learned potential, and not DFT, 2 runs (112 to 113 atoms): 2 s each on one shared H100.", "rev-vdW-DF2 relaxation of a slab in our DFT code, 8 runs (112 to 113 atoms): 79 to 217 s each on 16 vCPUs (AMD EPYC, Intel Xeon).", "rev-vdW-DF2 single point on a slab in our DFT code, with a search for lower electronic states, 3 runs (112 to 113 atoms): 47 to 1,549 s each on 16 vCPUs (AMD EPYC, Intel Xeon).", "a search for a fragment's poses with the learned potential PET-MAD (97 atoms): 48 s on 16 vCPUs (AMD EPYC).", "a search for a fragment's poses among spectators with the learned potential PET-MAD (113 atoms): 392 s on 16 vCPUs (Intel Xeon).", "r²SCAN+rVV10 single point on a slab in our DFT code, with a search for lower electronic states, 2 runs (112 to 113 atoms): 358 to 876 s each on 16 vCPUs (AMD EPYC, Intel Xeon).", "optB88-vdW single point on a slab in our DFT code, with a search for lower electronic states, 2 runs (112 to 113 atoms): 72 to 112 s each on 16 vCPUs (AMD EPYC, Intel Xeon).", "RPBE single point on a slab in our DFT code, with a search for lower electronic states, 2 runs (112 to 113 atoms): 49 to 95 s each on 16 vCPUs (AMD EPYC, Intel Xeon).", "rev-vdW-DF2 force constants of an adsorbate by finite differences in our DFT code (113 atoms): 276 s on 16 vCPUs (Intel Xeon)."]}